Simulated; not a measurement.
{"formula": "Ca2TaIr4Ga3", "space_group": "P-4m2", "property": "relaxed structure and formation energy", "method": {"name": "r²SCAN", "program": "our DFT code", "known_error": "On alloys and other crystals with few anions or none in our tests, it missed measured formation enthalpies by 0.05 eV per atom and volumes by 1.5% on average. Its competing phases and elements may have used any of our builds. Put on one zero, their energies agreed within 0.13 meV per atom in nine of ten, but about one magnetic run in fifty ended in another state."}, "notes": ["A learned potential took the relaxation's first steps, and DFT finished it. No distortion of lower symmetry was looked for, except any that an order of spins or orbitals brings, so the crystal may be unstable against one.", "The values with spin–orbit coupling rest on a further run, with no atom moved. All the others leave it out. In our tests on six compounds, our DFT code and VASP differed by 0.01 eV per atom on average in the coupling's effect on the formation energy.", "The hull is built from a list of measured and predicted phases of these elements, in the same method. Most of those were relaxed by a learned potential and then loosely by DFT, which in a few left the potential's cell as it was.", "In our tests the cohesive energies of 22 transition metals missed by 0.4 eV per atom on average, and a compound carries its elements' errors in proportion.", "The states at the Fermi level are averaged over about 0.1 eV.", "A label such as Ir1 counts that element's sites, in the structure's order.", "Our list of phases has no other structure of this formula, so none was compared."], "structure": {"cell": {"a": 4.159, "c": 10.765}, "sites": [["Ca", "2g", 0, 0.5, 0.2728], ["Ta", "1a", 0, 0, 0], ["Ir", "1c", 0.5, 0.5, 0.5], ["Ir", "1d", 0, 0, 0.5], ["Ir", "2g", 0, 0.5, 0.8625], ["Ga", "1b", 0.5, 0.5, 0], ["Ga", "2g", 0, 0.5, 0.6261]], "relaxed_in": "r²SCAN", "before_relaxation": {"source": "a calculated one from the Alexandria database", "space_group": "P-4m2", "cell": {"a": 4.191, "c": 10.868}, "sites": [["Ca", "2g", 0, 0.5, 0.274], ["Ta", "1a", 0, 0, 0], ["Ir", "1c", 0.5, 0.5, 0.5], ["Ir", "1d", 0, 0, 0.5], ["Ir", "2g", 0, 0.5, 0.8623], ["Ga", "1b", 0.5, 0.5, 0], ["Ga", "2g", 0, 0.5, 0.6271]]}}, "values": {"formation_energy_eV_per_atom": -0.65, "energy_above_hull_meV_per_atom": 63, "cohesive_energy_eV_per_atom": 5.56, "band_gap_eV": 0.0, "states_at_fermi_level_per_eV_per_atom": 0.41, "unenhanced_sommerfeld_coefficient_mJ_per_K2_per_mol_of_atoms": 0.97, "density_g_per_cm3": 11.05, "volume_Å3_per_atom": 18.62, "magnetic_order": "none", "formation_energy_with_spin_orbit_eV_per_atom": -0.638, "band_gap_with_spin_orbit_eV": 0.0, "states_at_fermi_level_with_spin_orbit_per_eV_per_atom": 0.41, "dimensions_of_bonding": 3, "is_polar": false, "nearest_neighbours_Å": {"Ir–Ga": 2.48, "Ta–Ir": 2.55, "Ca–Ga": 3.14}, "neighbours": {"Ca": "6 Ga (4 at 3.14 and 2 at 3.60 Å), 8 Ir (4 at 3.21 and 4 at 3.28 Å) and 2 Ta at 3.60 Å", "Ta": "4 Ir at 2.55 Å, 4 Ga at 2.94 Å and 4 Ca at 3.60 Å [distorted cuboctahedron]", "Ir1 and Ir2": "4 Ga at 2.48 Å, 4 Ir at 2.94 Å and 4 Ca at 3.21 Å [distorted cuboctahedron]", "Ir3": "3 Ga (1 at 2.54 and 2 at 2.55 Å), 2 Ta at 2.55 Å and 4 Ca at 3.28 Å", "Ga1": "4 Ir at 2.55 Å, 4 Ta at 2.94 Å and 4 Ca at 3.60 Å [distorted cuboctahedron]", "Ga2": "5 Ir (4 at 2.48 and 1 at 2.54 Å) and 4 Ca at 3.14 Å"}, "lowest_mixture_of_other_formulas": [{"formula": "Ca2IrGa3", "space_group": "P6_3/mmc", "share_of_atoms": 0.6, "formation_energy_eV_per_atom": -0.687, "structure_is_from": "Alexandria"}, {"formula": "TaIr3", "space_group": "Pm-3m", "share_of_atoms": 0.4, "formation_energy_eV_per_atom": -0.751, "structure_is_from": "the Materials Project"}], "energy_above_that_mixture_meV_per_atom": 63}, "notes_on_the_results": {"notes": ["The formation energy is relative to fcc Ca, bcc Ta, fcc Ir and α-Ga.", "No lower state came from starting with parallel or opposed spins."]}, "run_times": {"relaxation_and_ground_state": ["The learned potential PET-MAD, first guess at the structure, which DFT may not use (10 atoms): 12 s on 4 vCPUs (AMD EPYC).", "Our DFT code, r²SCAN single point, 9 runs (10 atoms): from 9 s (196 k-points, light settings) to 24 s (196 k-points, spin-polarised, light settings) on 4 vCPUs, summing to 2.4 min.", "Our DFT code, r²SCAN single point, 3 runs (20 atoms, spin-polarised, light settings): from 15 s (98 k-points) to 35 s (128 k-points) on 16 vCPUs (AMD EPYC), summing to 80 s.", "Our DFT code, r²SCAN relaxation (10 atoms, 196 k-points, 6 steps): 33 s on 4 vCPUs (AMD EPYC).", "Our DFT code, r²SCAN relaxation (10 atoms, 486 k-points, 4 steps): 17 s on 16 vCPUs (AMD EPYC).", "Our DFT code, r²SCAN single point with band energies (10 atoms, 256 k-points, bands at 126 k-points): 16 s on 16 vCPUs (AMD EPYC).", "Our DFT code, r²SCAN single point with density of states (10 atoms, 147 k-points, 1,176-point k-mesh for the density of states): 34 s on 4 vCPUs (AMD EPYC).", "Our DFT code, r²SCAN+SOC single point with density of states (10 atoms, 147 k-points, 1,176-point k-mesh for the density of states): 43 s on 16 vCPUs (Intel Xeon).", "Together these used 56 vCPU-minutes."]}}